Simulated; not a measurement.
{"step": "As–H + H in a bond of the channel → bare As + H₂, in a cell of charge +1", "site": "a dangling bond on As, backed by two Ga and one As", "place": "1.2 Å into the GaAs from interface 1, the upper As-terminated (001) face of GaAs under Al₂O₃", "stack": "Al₂O₃ on As-terminated GaAs(001)", "series": ["H that takes the H off one passivated site (at H105, a dangling bond on As, backed by two Ga and one As) in a stack of Al₂O₃ on As-terminated GaAs(001), by that H", "the step X–H + H in a bond of the channel → bare X + H₂, in a cell of charge +1 (X is the site's own atom), at the dangling bonds in a stack of Al₂O₃ on As-terminated GaAs(001)"], "model": "The clean cell has 242 atoms and is 11.3 × 11.3 Å in the plane. It repeats 19 Å of GaAs and 12 Å of amorphous Al₂O₃, with no vacuum. The cell is a periodic stack of 19 Å of GaAs(001), at its own r²SCAN lattice in the plane, and 12 Å of amorphous Al₂O₃, of about 3.1 g/cm³. The channel's two faces have 12 As–Al and 4 As–H bonds, and 4 As–As between their own atoms. The film has just enough oxygen to close every shell. The learned potentials NEP89 and PET-MAD melted the film and cooled it over about 110 ps, with restraints that kept the faces' chosen bonds, the layers and a small dipole, and kept it from crystallising. It was chosen from several such quenches for a clean gap and a weak field in the channel, in r²SCAN. r²SCAN made and undid 24 defects in it, to let it settle, and relaxed its atoms and its period. A real interface has many local structures, and this is only one model. Its faces' As was allowed to bond to the film's metal but not to O, which sets a large dipole. Eight As atoms there are threefold. In HSE06 the film's bands, and probably its defects' levels with them, lie 1.0 eV lower against the channel than on a cation-terminated (001) face, and the barrier for electrons is 0.4 eV in place of 1.4. Measured barriers are nearer the latter.", "method": "Plane-wave PAW DFT in our DFT code, with waves that fade out about a cutoff of 510 eV and end at 561, the one k-point (¼, ¼, ¼) and 0.01 eV of Gaussian smearing. A model of springs sketched routes for this step, with its possible partners and the sides from which they meet. A learned potential followed those, and proposed 4 routes. The meta-GGA r²SCAN took a single point at each one's top, and relaxed the ends of the lowest 3, with all atoms free in a fixed lattice. It ran a climbing-image nudged elastic band of five inner images on 2 of them, and the one with about the lowest top is given, with a preference for the named bonds and for low ends. The screened hybrid HSE06 then relaxed that route's ends and band again. The values in the double range-separated hybrid HISS are single points on HSE06's structures. A charge's periodic images are removed by this study's own solution of Komsa and Pasquarello's model for layered dielectrics. A band edge is the bulk's in the same functional, lined up by the potential in its layer. Every functional's start, top and end were solved with a search for lower electronic states. This is one step at one site of one model, and another mechanism can be lower. The energies have no vibrations, tunnelling or temperature.", "known_errors": "Against 10 measured activation energies of H₂'s reaction with dangling bonds and of the H's loss, with zero-point terms, HSE06 was 0.35 eV off on average (16% of their size). That missed our marks, but beat predicting no change between like cases. The others' mean misses were: HISS 0.36 eV (17%), r²SCAN 0.39 eV (18%). At the Si and Ge of a channel, its barriers counted from H₂ in the gas were on average 0.33 eV too low (21%), and its energies to free an H atom 0.48 eV too high (18%). Some of the measured barriers count from H₂ dissolved in the oxide, which could move that first error by 0.1 eV (6%) either way. Those are all in Si, SiGe, SiC or SiO₂, and no other material's, passivant's or step's energy was checked. This stack's HSE06 barrier for holes from GaAs into amorphous Al₂O₃, as a mean over its interfaces, is 1.01 eV (36%) over the median of 3 laboratories' measurements, which span 0.7 eV. This stack's HSE06 barrier for electrons from the valence edge of GaAs into amorphous Al₂O₃, as a mean over its interfaces, is 1.87 eV (54%) under the median of 2 laboratories' measurements. In 162 cases drawn at random, a wider search from another seed found a top over 0.1 eV lower in r²SCAN for 11, by up to 1.05 eV (65% of its barrier). In 124 cases, VASP's r²SCAN barrier on the same structures differed by 0.01 eV on average (0.9%). A site alone was relaxed once from the clean stack's structure, with no search for lower forms. ", "notes": ["In HSE06 and r²SCAN H244 starts on As98 alone, and not midway in a bond.", "In HSE06 the program warned that an end may lie above its minimum, which would make the barrier from it too low.", "In r²SCAN the end has a hole in the stack's own bands, or on atoms further from the site. Its energy then may depend on this thin cell, so no barrier or reaction energy uses it."], "conventions": "The reaction energy is the end's less the start's. Each is this route's own local minimum, with the reactants or the products side by side, and their lowest form can lie well under it. Atoms keep their numbers in the clean stack, but for added ones and the site's own H, which follow those, and z runs across the layers. Each near atom is given in one periodic image, so a bond may cross the cell's edge. An IAO charge is an atom's charge in our DFT code's intrinsic atomic orbitals. This thin cell's gap is wider than the bulk's, so it can hold a carrier on atoms that it would leave in a thick layer.", "bonds_in_HSE06": {"broken": ["As98–H244", "As99–H243"], "formed": ["H243–H244"]}, "barrier_eV": {"HSE06": 2.15, "HISS": 2.42, "r²SCAN": 1.96}, "reverse_barrier_eV": {"HSE06": 0.66, "HISS": 0.72}, "reaction_energy_eV": {"HSE06": 1.49, "HISS": 1.7}, "eV over the neutral dangling bond alone, H₂ in the gas and a hole at the valence edge of GaAs": {"start": {"HSE06": -0.56, "HISS": -0.86}, "top": {"HSE06": 1.59, "HISS": 1.56}, "end": {"HSE06": 0.93, "HISS": 0.84}}, "agreement_of_the_functionals": {"spread_of_the_barrier": "0.46 eV, or 21% of HSE06's barrier", "all_give_the_reaction_energy_one_sign": true}, "paths": {"HSE06": {"distance_along_it_angstrom": [0.0, 0.91, 1.93, 2.78, 3.89, 4.8, 5.78], "uncorrected_energy_eV": [0.0, 0.41, 2.17, 1.67, 1.48, 1.48, 1.51], "lengths_angstrom": {"Ga90–H244": [3.47, 3.47, 3.75, 4.05, 4.41, 4.86, 5.05], "As98–H244": [1.51, 1.51, 2.0, 2.49, 2.98, 3.49, 3.63], "As99–H243": [1.51, 1.52, 1.84, 2.51, 3.03, 3.18, 3.03], "H243–H244": [2.9, 2.08, 0.9, 0.76, 0.76, 0.76, 0.77]}}, "r²SCAN": {"note": "These energies are of the electronic state that the band followed. With the atoms unmoved, the search for lower states lowered the end by 0.10 eV. Only the start, top and end were searched.", "distance_along_it_angstrom": [0.0, 0.89, 1.95, 2.7, 3.48, 4.3, 5.08], "uncorrected_energy_eV": [0.0, 0.31, 2.01, 1.72, 1.53, 1.38, 1.31], "lengths_angstrom": {"Ga90–H244": [3.47, 3.42, 3.73, 4.04, 4.32, 4.77, 5.09], "As98–H244": [1.51, 1.51, 1.99, 2.46, 2.81, 3.32, 3.69], "As99–H243": [1.51, 1.52, 1.95, 2.42, 2.71, 2.87, 3.01], "H243–H244": [2.92, 2.17, 0.88, 0.76, 0.76, 0.76, 0.77]}}}, "hydrogen's_vibrations_in_r²SCAN": {"moving_atoms_with_all_others_held": ["H243", "H244"], "harmonic_modes_per_cm": {"start": [455, 496, 529, 598, 2189, 2212], "top": ["620i", 406, 579, 883, 1040, 2241], "end": [479, 553, 615, 719, 1015, 3829]}, "zero_point_energy_to_add_eV": {"barrier": {"H": -0.082, "D": -0.058}, "reverse_barrier": {"H": -0.128, "D": -0.09}, "reaction_energy": {"H": 0.045, "D": 0.032}}}, "rates": {"about": "Estimates as (kT/h) exp(−barrier/kT), with any zero-point term above, and with no entropy or tunnelling. They are for atoms that already lie as at that end, so the supply of a reactant isn't in them. A barrier under 0.15 eV has none, nor has a path with no top between its ends, or an end that is held or that lies over a dip. The isotope ratio is from the harmonic partition functions of the modes above. An error of 0.1 eV is a factor of 18 at 125 °C, and of 6 at 400 °C.", "forward at 125 °C": {"log10_per_second": {"HSE06": -13.3, "HISS": -16.7, "r²SCAN": -10.9}, "spread_in_decades": 5.8, "rate_over_that_with_D_for_every_moving_H": 2.4}, "forward at 400 °C": {"log10_per_second": {"HSE06": -2.3, "HISS": -4.4, "r²SCAN": -0.9}, "spread_in_decades": 3.5, "rate_over_that_with_D_for_every_moving_H": 1.8}, "reverse at 125 °C": {"log10_per_second": {"HSE06": 6.2, "HISS": 5.4}, "spread_in_decades": 0.8, "rate_over_that_with_D_for_every_moving_H": 3.4}, "reverse at 400 °C": {"log10_per_second": {"HSE06": 9.2, "HISS": 8.7}, "spread_in_decades": 0.5, "rate_over_that_with_D_for_every_moving_H": 2.3}}, "electrons_in_HSE06": {"gap of GaAs, eV": 1.25, "start": {"iao_charges": {"H243": -0.02, "H244": 0.0, "As99": 0.14, "Ga90": 0.07, "As98": 0.12}}, "top": {"iao_charges": {"H243": -0.02, "H244": 0.1, "As99": 0.23, "Ga90": 0.06, "As98": -0.13}, "localised orbitals over the valence edge of GaAs": [{"eV": 0.33, "spin": "both", "filling": 0.0, "largest_shares": {"As99": 0.33, "H243": 0.09, "H244": 0.09, "As84": 0.07}}]}, "end": {"iao_charges": {"H243": 0.11, "H244": -0.03, "As99": 0.17, "Ga90": 0.08, "As98": -0.06}, "localised orbitals over the valence edge of GaAs": [{"eV": -0.17, "spin": "both", "filling": 0.0, "largest_shares": {"As99": 0.34, "As98": 0.14, "As81": 0.06, "H244": 0.06}}]}}, "ends_in_HSE06": {"start": [{"atom": "H243", "bonds_angstrom": {"As99": 1.505}}, {"atom": "H244", "bonds_angstrom": {"As98": 1.507}}, {"atom": "As99", "bonds_angstrom": {"H243": 1.505, "As98": 2.481, "Ga92": 2.549, "Ga91": 2.55}, "bond_angles_degrees": [97.7, 106.1, 107.9, 108.4, 113.9, 120.2]}, {"atom": "Ga90", "bonds_angstrom": {"As82": 2.442, "As81": 2.457, "As97": 2.472, "As98": 2.564}, "bond_angles_degrees": [89.4, 104.2, 107.2, 112.8, 115.1, 127.8]}, {"atom": "As98", "bonds_angstrom": {"H244": 1.507, "As99": 2.481, "Ga95": 2.516, "Ga90": 2.564}, "bond_angles_degrees": [98.1, 105.8, 106.3, 112.0, 114.2, 117.8]}], "end": [{"atom": "H243", "bonds_angstrom": {"H244": 0.767}}, {"atom": "H244", "bonds_angstrom": {"H243": 0.767}}, {"atom": "As99", "bonds_angstrom": {"As98": 2.319, "Ga91": 2.55, "Ga92": 2.552}, "bond_angles_degrees": [114.9, 116.1, 122.1]}, {"atom": "Ga90", "bonds_angstrom": {"As82": 2.455, "As97": 2.485, "As81": 2.49, "As98": 2.569}, "bond_angles_degrees": [93.2, 102.4, 104.8, 114.6, 116.6, 126.0]}, {"atom": "As98", "bonds_angstrom": {"As99": 2.319, "Ga95": 2.51, "Ga90": 2.569}, "bond_angles_degrees": [99.2, 99.6, 111.4]}]}, "near_atoms_in_HSE06_angstrom": {"start": {"H244": [1.41, -0.84, -0.03], "H243": [-0.72, 1.12, -0.1], "As98": [1.28, -0.72, -1.53], "As99": [-0.49, 1.01, -1.59], "O139": [0.49, -0.46, 2.29], "Al210": [-0.82, 0.76, 2.33], "O238": [-0.16, 2.34, 1.73], "O212": [-2.0, -0.51, 2.14], "Al128": [2.23, -0.43, 2.68], "O164": [2.74, 1.12, 1.94], "Al119": [1.55, 2.42, 2.21], "O183": [0.36, -3.15, 1.77], "Ga91": [-2.53, -0.1, -2.63], "Ga90": [0.29, -2.8, -2.66], "As102": [-3.56, -1.55, -1.0], "Ga95": [3.31, 0.33, -2.57], "O112": [3.1, -1.88, 1.93], "O168": [-3.95, 0.97, 1.21], "Ga92": [0.51, 3.11, -2.64], "O220": [-1.03, 1.22, 4.03], "As81": [-1.04, -1.34, -4.12], "Al134": [2.07, -3.34, 2.1], "O133": [-2.82, 3.2, 1.44], "Al206": [-1.2, 3.93, 1.9], "Al152": [-3.81, -0.38, 2.45], "As97": [-0.52, -4.55, -1.12], "As84": [1.95, 1.71, -4.05], "H106": [3.57, -2.99, -0.82], "Al213": [-4.98, 0.06, 0.1], "Al230": [-4.11, 2.29, 2.43], "As82": [1.91, -3.96, -4.08]}, "top, those over 0.1 Å from the start": {"H244": [0.0, 0.0, 0.0], "H243": [-0.69, 0.57, -0.03], "As98": [1.36, -0.78, -1.24], "As99": [-0.34, 1.02, -1.78], "Ga90": [0.41, -2.67, -2.61], "Ga95": [3.25, 0.24, -2.51], "Ga92": [0.55, 3.25, -2.66], "As84": [1.89, 1.66, -3.99]}, "end, those over 0.1 Å from the start": {"H244": [-1.45, 1.05, 0.25], "H243": [-2.16, 1.07, 0.54], "As98": [1.33, -0.69, -1.31], "As99": [-0.29, 0.88, -1.84], "Ga90": [0.38, -2.72, -2.57]}}, "other_routes_in_r²SCAN": ["Its top lies 0.40 eV under the given one's, and in it As6–H107 also forms."], "run_times": ["r²SCAN relaxation in our DFT code (242 atoms): 146 s on 16 vCPUs (AMD EPYC).", "r²SCAN single point with a search for lower states in our DFT code, 6 runs (241 to 243 atoms): 100 to 1,179 s each on 32 vCPUs (AMD EPYC, AMD EPYC 9755, Intel Xeon).", "sketches of the reaction's routes from a model of springs: 4 s on 2 vCPUs (AMD EPYC).", "searches for saddles and their ends with a learned potential, and not DFT (243 atoms): 134 s on one shared H100.", "r²SCAN single point in our DFT code, 4 runs (243 atoms): 69 to 232 s each on 16 vCPUs (AMD EPYC, Intel Xeon, Intel Xeon 6975P-C, Intel Xeon Platinum 8375C).", "r²SCAN relaxation of a reaction's end in our DFT code, 7 runs (241 to 243 atoms): 212 to 976 s each on 16 vCPUs (AMD EPYC 9755, AMD EPYC 9R45, Intel Xeon, Intel Xeon 6975P-C).", "r²SCAN elastic band in our DFT code, 2 runs (243 atoms): 1,408 to 1,530 s each on 32 vCPUs (AMD EPYC, Intel Xeon).", "HSE06 relaxation in our DFT code (242 atoms): 32 s on one H200.", "HSE06 single point with a search for lower states in our DFT code (242 atoms): 48 s on one H200.", "HSE06 relaxation of a reaction's end in our DFT code, 3 runs (241 to 243 atoms): 473 to 1,458 s each on 32 vCPUs (AMD EPYC, AMD EPYC 9755, Intel Xeon).", "HSE06 elastic band in our DFT code (243 atoms): 4,990 s on 60 vCPUs (Intel Xeon).", "HSE06 single point with a search for lower states in our DFT code, 5 runs (241 to 243 atoms): 47 to 77 s each on one H100.", "HISS single point with a search for lower states in our DFT code, 5 runs (241 to 243 atoms): 61 to 110 s each on one H100.", "HISS single point with a search for lower states in our DFT code (242 atoms): 74 s on one H200.", "r²SCAN displacements of hydrogen in our DFT code, 3 runs (243 atoms): 512 to 1,269 s each on 16 vCPUs (AMD EPYC, AMD EPYC 9755, Intel Xeon)."]}